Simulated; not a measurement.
{"formula": "K2CoCl4", "space_group": "P2_1/m", "property": "magnetic ordering temperature, exchange couplings and magnons", "method": {"name": "r²SCAN+U+rVV10 (U = 2.3 eV on Co) fit to collinear orders' energies, with a classical Monte Carlo", "program": "The DFT code and UppASD 6.0.2", "known_error": "On oxides and fluorides with a U it was mostly too low, and came within a quarter of the measured ordering temperature for 7 of 9 in our first test but only 1 of 11 in a second, where it gave 0.1 to 2 times the measured one, and it was far too high for a ferromagnetic iodide."}, "notes": ["These values belong to the calculated collinear order, which may well not be the real one, and another order would have others.", "The couplings are from the energies of collinear orders, with the relaxed crystal held. 17 runs were made, in cells of up to 28 atoms. The k-meshes have 12 to 24 points.", "The model leaves out anisotropy, which can hold a collinear order against a small gain.", "The Curie–Weiss temperature is much rougher than an ordering temperature, and can have the wrong sign where couplings compete.", "A coupling's neighbours are the number of such pairs that an atom of its first site has, on average.", "With the same couplings, quantum spins S would have mean-field and Curie–Weiss temperatures (S + 1)/S times as large as these classical ones.", "With a U the couplings and magnons may still be too strong. Classical spins order too low, which can hide that in the temperature.", "The remaining notes are on the crystal's structure and ground state.", "In our tests on five chlorides and bromides, the gap in r²SCAN with a U was up to 1.5 eV too narrow.", "r²SCAN+U+rVV10 can choose the wrong magnetic order, or give one to a crystal that really has none."], "caution": "Some of these results are doubtful; see the notes after them.", "structure": {"cell": {"a": 6.869, "b": 6.901, "c": 8.62, "beta": 109.08}, "sites": [["K", "2e", 0.2091, 0.25, 0.0484], ["K", "2e", 0.281, 0.25, 0.573], ["Co", "2e", 0.778, 0.25, 0.2057], ["Cl", "2e", 0.5777, 0.25, 0.3684], ["Cl", "2e", 0.6007, 0.25, 0.9317], ["Cl", "4f", -0.0005, 0.4968, 0.7342]], "relaxed_in": "r²SCAN+U+rVV10 (U = 2.3 eV on Co)", "starting_structure": "a calculated one from the Alexandria database"}, "values": {"neel_temperature_K": null, "mean_field_temperature_K": null, "curie_weiss_temperature_K": -3.8, "model_keeps_the_order": false, "magnon_bandwidth_meV": null, "mean_spins_with_what_they_induce_μB": {"Co": 3.0}, "chief_couplings": [{"pair": "Co–Co", "distance_Å": 5.5, "neighbours": 2, "spins": "half opposed", "J_meV": -0.05}, {"pair": "Co–Co", "distance_Å": 6.07, "neighbours": 2, "spins": "half opposed", "J_meV": 0.0}, {"pair": "Co–Co", "distance_Å": 6.39, "neighbours": 2, "spins": "half opposed", "J_meV": -0.05}, {"pair": "Co–Co", "distance_Å": 6.87, "neighbours": 2, "spins": "opposed", "J_meV": -0.01}, {"pair": "Co–Co", "distance_Å": 6.9, "neighbours": 2, "spins": "opposed", "J_meV": -0.34}, {"pair": "Co–Co", "distance_Å": 8.06, "neighbours": 2, "spins": "half opposed", "J_meV": -0.02}, {"pair": "Co–Co", "distance_Å": 8.62, "neighbours": 2, "spins": "parallel", "J_meV": -0.01}]}, "ground_state": {"method": "r²SCAN+U+rVV10", "program": "dft", "energy_above_hull_meV_per_atom": 8, "magnetic_order": "antiferromagnetic"}, "notes_on_the_results": {"notes": ["They are fitted to E = −Σ J e·e over pairs of unit vectors, so a positive J favours parallel spins. There are 7 couplings, out to 8.6 Å, which take in those of longer bonds. The fit misses the energies by 0.00 meV per spin, where those energies span 0.85 meV per spin.", "All of one atom's couplings add up to: Co +0.70 meV. In such a sum each counts as positive where it favours this order. In the model, parallel spins lie 0.84 meV per spin above this order, with the structure held.", "Cooled in UppASD, the model ends in a spiral or canted state, 0.01 meV per spin below this order. That gain is 3.1% of the cooled state's energy. In that state the Co–Co pairs at 8.06 Å that are opposed in this order have a mean cosine of +0.88, and the Co–Co pairs at 8.06 Å that are parallel in this order have a mean cosine of −0.88.", "In a classical Monte Carlo (UppASD) the cooled state orders at 0.81 K, against 2.8 K in mean field. Since that state isn't the collinear order that was calculated, neither of its temperatures is given as a value. In one direction the order has next to no stiffness, so the Monte Carlo's figure depends much on the shape of the sample that was simulated, and isn't given as a value.", "The remaining notes are on the crystal's structure and ground state.", "Another structure of this formula, a measured one (COD 2107305) in space group P2_1/c, lies 6 meV per atom below the crystal."]}, "run_times": {"this_property": ["r²SCAN+U+rVV10 single point, 15 runs (28 atoms, 12 k-points, spin-polarised): 9 to 35 s each on 16 vCPUs, summing to 5.1 min.", "r²SCAN+U+rVV10 single point, 2 runs (14 atoms, 24 k-points, spin-polarised): 34 to 45 s each on 4 vCPUs (Intel Xeon).", "UppASD, classical Heisenberg Monte Carlo temperature scan with the model's ground state (4 spins and 28 couplings per cell, supercells of some thousands of spins): 46 s on 16 vCPUs (AMD EPYC).", "Together these used 99 vCPU-minutes."]}}